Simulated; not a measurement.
{"formula": "Tl3AsSe3", "space_group": "R3m", "property": "relaxed structure and ground state", "method": {"name": "PBEsol", "program": "dft", "in_general": "The crystal is relaxed with density functional theory in a plane-wave PAW code, using PBEsol, a GGA functional, with spin. DFT starts from a learned potential's guess (PET-MAD or PET-OMat) where that lies near the starting structure, and from the starting structure too where the guess goes far. A few collinear magnetic orders are tried wherever a moment survives, and the relaxation keeps the starting symmetry unless such an order lowers it. All this is at 0 K, for perfectly ordered crystals, without zero-point energy, spin–orbit coupling, a Hubbard U or long-range dispersion forces.", "caveats": ["Spin–orbit coupling, which is left out, may narrow or close this gap. In our tests on 202 insulators with thallium, pooled over methods from PBE and r²SCAN to hybrids and G₀W₀, it took 0.15 eV off the gap in the median, and up to 1.0."]}, "values": {"volume_Å3_per_atom": 27.83, "density_g_per_cm3": 7.89, "formation_energy_eV_per_atom": -0.263, "band_gap_eV": 0.29, "least_direct_gap_eV": 0.29, "magnetic_order": "none"}, "structure": {"cell": {"a": 9.778, "c": 7.058}, "sites": [["Tl", "9b", 0.1283, 0.8717, 0], ["As", "3a", 0, 0, 0.5939], ["Se", "9b", 0.1275, 0.8725, 0.4422]], "relaxed_in": "PBEsol", "starting_structure": "a calculated one from the Materials Project", "before_relaxation": {"space_group": "R3m", "cell": {"a": 10.11, "c": 7.133}, "sites": [["Tl", "9b", 0.1321, 0.8679, 0], ["As", "3a", 0, 0, 0.5914], ["Se", "9b", 0.1235, 0.8765, 0.4455]]}}, "notes_on_the_results": {"notes": ["Relaxed Tl₃AsSe₃: space group R3m, 7 atoms in the primitive cell, 27.83 Å³ per atom, 7.89 g/cm³", "Neighbours: Tl has 5 Se (1 at 3.12, 2 at 3.13 and 2 at 3.44 Å) and 6 Tl (2 at 3.76 and 4 at 3.84 Å) [1 more Se at 3.94 Å]. As has 3 Se at 2.41 Å [AsSe₃ trigonal pyramid]. Se has 1 As at 2.41 Å and 5 Tl (1 at 3.12, 2 at 3.13 and 2 at 3.44 Å). The shortest Tl–As distance is 3.60 Å.", "Formation energy: −0.263 eV per atom, from hcp Tl (space group P6_3/mmc), grey As (space group R-3m) and trigonal Se (space group P3_121).", "Magnetism: no moments survive from a start with parallel spins.", "Band gap (PBEsol): 0.29 eV, direct, at the zone-boundary point k = (0, 1, 0.5). Spin–orbit coupling, which is left out, may narrow or close this gap. In our tests on 202 insulators with thallium, pooled over methods from PBE and r²SCAN to hybrids and G₀W₀, it took 0.15 eV off the gap in the median, and up to 1.0. Here k is in the reciprocal axes of the conventional cell."]}, "run_times": {"this_calculation": ["PBEsol single point, 3 runs (7 atoms): from 3 s (4×4×4 k-mesh, light settings) to 15 s (54 k-points, spin-polarised) on 4 vCPUs, summing to 22 s.", "PBEsol relaxation, 2 runs (7 atoms): 28 s (100 k-points, 9 steps) and 30 s (6×6×6 k-mesh, 6 steps) on 4 vCPUs (AMD EPYC).", "PBEsol single point with band energies, 2 runs (7 atoms, 5×5×5 k-mesh): 6 s (bands at 23 k-points) and 23 s (bands at 103 k-points) on 4 vCPUs.", "Together these used 7.3 vCPU-minutes."]}}